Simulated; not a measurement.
{"formula": "TiS2", "space_group": "P-3m1", "property": "phonon-limited carrier mobility", "of": {"carriers": "holes"}, "method": {"name": "An attempt at the Boltzmann equation with all phonons and electron–phonon matrix elements in PBEsol at the structure given", "program": "ABINIT 10.8.3"}, "caution": "Some of these results are doubtful; see the notes after them.", "structure": {"cell": {"a": 3.411, "c": 5.74}, "sites": [["Ti", "1a", 0, 0, 0], ["S", "2d", "1/3", "2/3", 0.2448]], "relaxed_in": "r²SCAN+rVV10", "starting_structure": "a measured one from the Crystallography Open Database"}, "values": {"drift_mobility_300K_cm2_per_V_s": null}, "ground_state": {"method": "r²SCAN+rVV10", "program": "our DFT code", "energy_above_hull_meV_per_atom": 0, "magnetic_order": "none"}, "notes_on_the_results": {"notes": ["No value is given, since we calculate the scattering in PBEsol, in which this crystal's valence and conduction bands overlap or lie under 0.1 eV apart, or else meet once spin–orbit coupling is added.", "The remaining notes are on the crystal's structure and ground state.", "In r²SCAN+rVV10, a gap as narrow as this crystal's is often half the real one, or less."], "on_the_method": {"known_error": "It leaves out defects, dopants, polarons and two-phonon scattering, and our tests, in which ten mobilities came out 0.7 to 3.2 times those measured, had no run that failed a check, as this one did."}}, "run_times": {"this_property": ["ABINIT, PBEsol search for band valleys with its ground state (3 atoms): 37 s on 32 vCPUs (AMD EPYC)."]}}